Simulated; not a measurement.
{"step": "MoF6* → MoF5* + F*", "covered_by": "CH3*, 6 in the cell, or 5.4 a nm²", "face": "Mo(321)", "about": "Part of a network of reactions for the thermal atomic layer deposition of Mo on itself. The slab was cut from the crystal at rev-vdW-DF2's lattice (a = 3.149 Å), and is 8.2 Å thick, with its lowest 45% of atoms held. It has narrow (110) terraces, between close-packed steps. In rev-vdW-DF2's tests of this slab with Cl, CO and an adatom, a finer k-mesh than the energies' moved an energy of adsorption by up to 0.02 eV (0.9%), a wider cell (where the site was the same) by 0.010 eV (0.5%), and more held layers by 0.007 eV (0.4%), where the percentages are of those energies' mean size.", "method": "Plane-wave PAW DFT in our DFT code. rev-vdW-DF2 made the structures and vibrations, from starts that learned potentials proposed, and r²SCAN+rVV10, optB88-vdW and RPBE are single points on those structures. optB88-vdW is close kin to rev-vdW-DF2, so their agreement shows little. RPBE has no dispersion, so it binds large fragments too weakly, to the slab and to each other. A star marks what is adsorbed. Energies are electronic, with no zero-point energy unless they say so. PET-MAD ran with D3 dispersion. The slab is Mo66, with its lowest 30 atoms held, in a cell of 1.11 nm² by 25 Å, with a dipole correction. Its k-mesh is 2×2 shifted for structures and 3×3 for energies, which are extrapolated from a Gaussian smearing of 0.2 eV. Each energy had a search for lower electronic states. rev-vdW-DF2's also tested for a magnet, and the other methods have spin only where it found one. In a bond or a structure the slab's atoms are marked (s) and the layer's (l), and z is from the slab's highest atom under the layer alone. Atoms count as bonded within 1.22 times the sum of their covalent radii plus 0.1 Å, and hollows of different stacking aren't told apart. Wavenumbers are with the slab held still, so by the reduced mass the stretch of a bond to one of its atoms is too low, by up to about half where that atom is much the lighter. The layer is held still too, so the stretch of a heavy atom's bond to one of its light atoms can be several times too low. The layer's copies are spectators, and whatever the equation names is added to them. Every structure has that same count, which stay whole on the slab but are arranged anew, and its energy is taken against the layer alone, as its own search arranged it, which needn't be the lowest way. What is added can squeeze the spectators into the rest of a small cell, which can cost more than on a wide face at this coverage. Only a metal atom that is added, bare or in a complex, may bond to spectators, and not if one of its ligands is their like. Any other bond to one counts as another species, and so as another step. Whether such a layer would form, or last at a process's temperature, isn't tested here. Each reactant and product is at its lowest found, in a cell of its own with the whole layer. But MoF6* was sought by landing the free molecule, so a lower form may lie behind a barrier. A path may pass through such a form, and the values still count from the given one.", "the_layer_alone_in_rev-vdW-DF2": {"copies_by_their_bonds": {"C to 3 Mo": 3, "C to 2 Mo": 3}}, "search": "The learned potential PET-MAD began 18 scans and 40 guesses with the bonds half made, tried tops in 80 further arrangements of the spectators, and refined the lowest. DFT tried 3 of its lowest paths, and a lower one may exist. Moves between sites, of the spectators too, are taken to be faster than the step.", "known_errors": ["Against 15 barriers of small molecules on Ru, Rh, Ir and NiAl, derived from measurements (three are those of functionals that match molecular beams, one of them RPBE), the mean absolute error was 0.41 eV (46% of the mean size) in rev-vdW-DF2, 0.50 (55%) in r²SCAN+rVV10, 0.35 (39%) in optB88-vdW and 0.16 (18%) in RPBE. On average rev-vdW-DF2 put the 7 from the gas 0.56 eV (77%) too low, the 5 splittings on the surface 0.29 eV (31%) too low and the 3 recombinations 0.28 eV (22%) too high. In rev-vdW-DF2, 29 differences between them of over 0.2 eV (0.87 on average) were 58% off, and 86% had the right sign. So rev-vdW-DF2 missed our pass mark (0.2 eV and 25%, with differences under 50% off and 85% right in sign). RPBE met it. Trends between faces are barely tested. No measured case had a halogen, a precursor or a large ligand, or was on Mo or a silicide.", "In all 26 whole reactions that were checked against tabulated enthalpies (of metal halides, carbonyls and RuO₄), all four methods put the way from the gaseous precursor to the film too far uphill, by a mean 1.6 to 1.9 eV a molecule (47% to 57% of the mean size). Their spread doesn't show this error, and how it's shared among the steps is unknown.", "That check is of clean faces. Among spectators only two values were checked, water's binding among O on Ru and CO's barrier to burning among O on Rh (with 0.44 of a layer, against the measured 0.5), and the mean absolute error was 0.18 eV (20% of the mean size) in rev-vdW-DF2, 0.33 (37%) in r²SCAN+rVV10, 0.18 (21%) in optB88-vdW and 0.27 (30%) in RPBE. These are too few for a pass.", "A lower arrangement may exist. A fragment that is no step's reactant has seldom had such a start.", "Of 161 random states and tops on covered faces, a search twice as long from another seed found one lower by over 0.1 eV for 29 (18%), by 1.12 eV at most, and only a higher one for 25. It found one for 1 of the 2 that had none.", "In 14 random cases with no spin in the narrower cells, VASP's r²SCAN+rVV10 gave the saddles' heights over their two ends within 0.008 eV of this program's on average (1.0% of their mean size), and 0.04 eV at worst."], "outcome": "The top is a saddle that was converged on DFT's forces, with a negative curvature along its mode. DFT relaxations from its two sides gave the structures before and after it. Those could stop at 0.05 eV/Å, so either may be a shelf and no true minimum.", "top_above_the_reactants_eV": {"covered": {"rev-vdW-DF2": 0.0, "r²SCAN+rVV10": 0.0, "optB88-vdW": 0.0, "RPBE": 0.0, "range": "0.00 eV, of values near zero (0.00 eV without RPBE)"}}, "top_above_the_free_molecule_eV": {"covered": {"rev-vdW-DF2": -3.43, "r²SCAN+rVV10": -4.2, "optB88-vdW": -3.6, "RPBE": -1.65, "range": "2.55 eV, 79% of their mean size (0.77 eV without RPBE)", "signs": "agree"}}, "entrance": "PET-MAD pressed the molecule through the layer onto the slab and lifted it off in several ways, and DFT relaxed only the highest point of the lowest one or two, with the height of its centre held and springs that keep its bonds from stretching far, which can raise it. A point whose layer then moved by over 0.8 Å is passed over, so the easiest way in may be lower. It lay 4.4 Å from the slab, and at -0.86 eV against the free molecule in rev-vdW-DF2. So no clear barrier over the gas was seen, but the potential may hide one further in. The layer moved by up to 0.3 Å in that relaxation, so a point further in may lie higher.", "rates": {"about": "By transition-state theory, at kT/h over the highest in free energy of the top and the two sides, with no tunnelling, diffusion or count of equivalent paths. Where two fragments meet, a constant is per site, and is to be multiplied by both coverages. The adsorbate's atoms vibrate harmonically on a rigid slab, with imaginary modes and those under 50 cm⁻¹ raised to that, which understates the entropy of what is loosely bound. They leave out the layer's own vibrations and the entropy of its arrangements. The products apart have no energy here, so no rise to them is counted.", "°C": [200, 300, 400], "forward": {"rev-vdW-DF2_zero_point_change_to_the_top_eV": -0.01, "rev-vdW-DF2_prefactor_over_the_top_at_300_°C_per_s": "2.7e+12", "log10_rate_constant_per_s": {"rev-vdW-DF2": [12.5, 12.5, 12.5], "r²SCAN+rVV10": [12.5, 12.5, 12.5], "optB88-vdW": [12.5, 12.5, 12.5], "RPBE": [12.5, 12.5, 12.5], "range": [0.0, 0.0, 0.0], "range_without_RPBE": [0.0, 0.0, 0.0]}}, "from_the_gas": {"about": "Of an ideal gas that is trapped at every collision, and then either leaves or takes this step, on 15 sites a nm². It assumes a free way to where the path begins, which may be a ready hole in the layer, so the real chance may be orders of magnitude lower.", "collisions_per_site_and_s_at_10_Pa": [5600.0, 5100.0, 4700.0], "log10_chance_per_collision_if_the_way_in_is_free": {"rev-vdW-DF2": [0.0, 0.0, 0.0], "r²SCAN+rVV10": [0.0, 0.0, 0.0], "optB88-vdW": [0.0, 0.0, 0.0], "RPBE": [0.0, 0.0, 0.0], "range": [0.0, 0.0, 0.0], "range_without_RPBE": [0.0, 0.0, 0.0]}}}, "in_rev-vdW-DF2": {"apart": {"MoF6*": "Mo to 3 Mo; F to 2 Mo (×3)"}, "along_the_path": {"before": {"eV_against_the_top_on_the_structures_mesh": 0.0, "parting_Mo1–F7_Å": 2.36, "bonded": "Mo to 3 Mo; F to 2 Mo (×3)"}, "top": {"eV_against_the_top_on_the_structures_mesh": 0.0, "parting_Mo1–F7_Å": 2.52, "bonded": "Mo to 3 Mo; F to 2 Mo (×3)"}, "after": {"eV_against_the_top_on_the_structures_mesh": -0.89, "parting_Mo1–F7_Å": 3.28, "bonded": "Mo to 3 Mo; F to 1 Mo (×2); F to 2 Mo (×2)"}}, "at_the_top": {"bonds_to_the_slab_Å": {"Mo1–Mo(s)": [2.51, 3.12, 3.32], "F5–Mo(s)": [2.13, 2.25], "F6–Mo(s)": [2.23, 2.25], "F7–Mo(s)": [2.15, 2.16]}, "own_bonds_Å": {"Mo1–F2": 1.89, "Mo1–F3": 1.87, "Mo1–F4": 1.91, "Mo1–F5": 2.3, "Mo1–F6": 2.2, "Mo1–F7": 2.52}, "bader_charge_e": -2.04, "bader_charges_e": {"Mo1": 1.92, "F2": -0.62, "F3": -0.57, "F4": -0.63, "F5": -0.7, "F6": -0.73, "F7": -0.7}, "work_function_eV": {"the_layer_alone": 3.72, "with_it": 4.87}, "wavenumbers_cm-1": "59i 52 68 112 114 132 158 164 185 208 230 282 284 295 306 345 385 398 565 599 639", "to_the_nearest_spectators_Å": ["F4–H(l) 2.12", "F2–H(l) 2.48", "F5–H(l) 2.50"], "structure_Å": "Mo1 0.00 0.00 2.01; F2 0.29 -1.85 2.32; F3 0.75 0.70 3.57; F4 -1.74 0.51 2.60; F5 2.28 0.02 1.72; F6 -1.41 -1.03 0.66; F7 0.54 2.43 1.60; Mo(s) -1.74 0.67 -0.74; Mo(s) 0.27 -1.36 -0.79; Mo(s) 1.18 1.06 0.06; Mo(s) 3.29 -0.82 0.04; Mo(s) -0.88 2.93 0.06; H(l) -2.00 2.59 2.23; H(l) -1.31 -3.61 1.58; H(l) 3.55 1.94 0.74"}}, "notes": ["On the clean face's lowest proposed path DFT found no saddle, as it only falls towards the products, so there is no top to compare.", "Past the top further bonds part, to give MoF4* + 2 F*, so the path doesn't end at the equation's products."], "doubts": ["Some of these results are doubtful; see the notes after them."], "notes_on_the_results": {"doubts": ["On PET-MAD 14 of 56 starts of MoF6* broke up, so it may split where it reaches the slab, as most of those starts put it in a ready hole in the layer. Its state is only the lowest that stayed whole."]}, "run_times": ["a search for a fragment's layers with the learned potential PET-MAD (138 atoms): 4,027 s on 16 vCPUs (AMD EPYC).", "anneals by molecular dynamics, and relaxations with a learned potential, and not DFT (90 atoms): 60 s on one shared H100.", "relaxations with a learned potential, and not DFT (90 atoms): 2 s on one shared H100.", "rev-vdW-DF2 relaxation of a slab in our DFT code, 4 runs (90 atoms): 120 to 147 s each on 16 vCPUs (AMD EPYC).", "rev-vdW-DF2 single point on a slab in our DFT code, with a search for lower electronic states, 3 runs (90 to 97 atoms): 25 to 1,062 s each on 16 vCPUs (AMD EPYC, Intel Xeon).", "a search for a fragment's poses with the learned potential PET-MAD (73 atoms): 2,243 s on 16 vCPUs (Intel Xeon).", "a search for a step's saddles with the learned potential PET-MAD, 2 runs (73 to 97 atoms): 1,289 to 2,522 s each on 16 vCPUs (Intel Xeon).", "a search for a fragment's poses among spectators with the learned potential PET-MAD (97 atoms): 1,065 s on 16 vCPUs (AMD EPYC).", "rev-vdW-DF2 search for a saddle and its ends in our DFT code, with the learned potential PET-MAD choosing the steps (97 atoms): 1,927 s on 16 vCPUs (AMD EPYC).", "r²SCAN+rVV10 single point on a slab in our DFT code, with a search for lower electronic states, 2 runs (90 to 97 atoms): 194 to 197 s each on 16 vCPUs (AMD EPYC).", "optB88-vdW single point on a slab in our DFT code, with a search for lower electronic states, 2 runs (90 to 97 atoms): 65 to 94 s each on 16 vCPUs (AMD EPYC).", "RPBE single point on a slab in our DFT code, with a search for lower electronic states, 2 runs (90 to 97 atoms): 57 to 79 s each on 16 vCPUs (AMD EPYC, Intel Xeon).", "rev-vdW-DF2 force constants of an adsorbate by finite differences in our DFT code, 2 runs (97 atoms): 569 to 943 s each on 16 vCPUs (Intel Xeon)."]}